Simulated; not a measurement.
{"formula": "Y2CuSb", "space_group": "Amm2", "property": "plasma frequency and Fermi velocity", "method": {"name": "r²SCAN", "program": "The DFT code and BoltzTraP2 26.3.1", "known_error": "In our tests on 28 metals, its plasma frequencies missed the measured ones by 13% in the median and were mostly too high, most of all in the magnets Fe and FeSn, at 1.7 and 2.6 times the measured."}, "notes": ["BoltzTraP2 interpolated the bands from 480 irreducible k-points. The sums over the Fermi surface are at 300 K, without spin–orbit coupling. The plasma frequency is Drude's, unscreened. All electrons are taken to have one mean free path λ, which isn't calculated. Correlations that make electrons heavier are left out.", "These are the figures of the magnetic order that is given, and can change much with that order.", "The remaining notes are on the crystal's structure and ground state.", "r²SCAN can give a metal moments that are too large, or that the real one lacks, and can choose the wrong order."], "structure": {"cell": {"a": 4.182, "b": 4.192, "c": 11.229}, "sites": [["Y", "2a", 0, 0, 0], ["Y", "2b", 0.5, 0, 0.2946], ["Cu", "2a", 0, 0, 0.7366], ["Sb", "2b", 0.5, 0, 0.5809]], "relaxed_in": "r²SCAN", "starting_structure": "a calculated one from the Alexandria database"}, "values": {"plasma_frequency_eV": 2.32, "rms_fermi_velocity_1e5_m_per_s": 3.31, "resistivity_times_mean_free_path_1e-16_ohm_m2": 32.7, "lowest_plasma_frequency_eV": 1.22, "highest_plasma_frequency_eV": 2.76, "resistivity_times_mean_free_path_along_best_axis_1e-16_ohm_m2": 22.7, "resistivity_times_mean_free_path_along_worst_axis_1e-16_ohm_m2": 87.3}, "ground_state": {"method": "r²SCAN", "program": "dft", "energy_above_hull_meV_per_atom": 53, "magnetic_order": "antiferromagnetic"}, "notes_on_the_results": {"notes": ["The plasma frequency is 2.76 eV along a, 2.64 along b and 1.22 along c, with a root mean square of 2.32. On their own k-mesh, these sums have 0.46 states per eV and atom at the Fermi level.", "The resistivity times λ is 22.7 × 10⁻¹⁶ Ω m² along a, 27.5 along b and 87.3 along c, with a harmonic mean of 32.7."]}, "run_times": {"this_property": ["r²SCAN single point with band energies, 5 runs (8 atoms, 1,080 k-points, spin-polarised): from 46 s (bands at 82 k-points) to 2.5 min (bands at 320 k-points) on 16 vCPUs, summing to 6.4 min.", "BoltzTraP2, band interpolation and Boltzmann transport, 3 runs (8 atoms, 12 bands): from 4 s (82 irreducible k-points) to 5 s (480 irreducible k-points) on 4 vCPUs (AMD EPYC), summing to 14 s.", "Together these used 1.7 vCPU-hours."]}}